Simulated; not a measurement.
{"title": "Diffusion of Mn through IrO₂, by Ir vacancies", "series": ["Guests in IrO₂, on the Ir site", "Mn in conducting borides, oxides and phosphides, on a metal's site"], "method": "Plane-wave PAW DFT in our DFT code, in a neutral periodic cell of the ideal crystal, of fixed size, at 0 K, with no zero-point energy or spin–orbit coupling. The learned potential PET-MAD-S 1.6 proposed starting structures, and gives none of the values. r²SCAN relaxed them with quicker settings: a 2×2×2 k-mesh, a smearing of 0.2 eV, coarser grids, larger cores for a host's late metals, and plane waves that fade out around 390 eV. r²SCAN's energies are single points at those structures, on a 5×5×5 mesh (interpolated from a coarser one) with that cutoff at 570 eV and a search for lower electronic and magnetic states, and are extrapolated from a smearing of 0.1 eV to none. PBEsol, RPBE and optB86b-vdW gave single points on the coarse mesh, with spin only where r²SCAN has moments and with those structures stretched to each one's own lattice, and take r²SCAN's correction for the mesh.", "search": "The potential found 21 forms and tried 111 paths between them. r²SCAN then made 21 relaxations, screened the saddles that could matter by single points, and made 12 climbing-image elastic bands, from bent starts. No saddle's vibrations were calculated. The search allows one vacancy, within 5.7 Å of the guest, and at most one host atom on a wrong site, so it leaves out clusters of vacancies. This is diffusion through the perfect lattice, while in a real film grain boundaries are often much faster.", "definitions": "The migration barrier is the highest saddle of the lowest path found on which the guest can travel without end, over the defect's lowest form. The pair has to travel as a whole, so the vacancy must also get round the guest, or leave it and come back. A binding energy is positive where the two attract. The activation energies are the highest saddle over the lone guest on its site, with and without the cost of making the vacancy, and hold at low temperature while few guests are paired. But where a vacancy costs less than the binding energy, most guests on these sites are paired in equilibrium, so the one with equilibrium vacancies counts from the pair, and equals the migration barrier. Clusters aren't allowed for. A guest that prefers another sort of site has to pay that difference too. A removed host atom goes to a reservoir at either of two limits. Each is where the host meets that pure element (face-centred cubic Ir; O₂ gas) or, if that comes first, where the other element's vacancies cost nothing. Each method has its own limits, which are named as in r²SCAN. These are outer bounds, which ignore antisites, the host's other compounds and any that the guest would form. A relaxation volume is by how much the defect would swell the crystal at a fixed shape (which the bulk modulus also assumes), and directions are on the conventional cell's three axes.", "known_errors": "Against measurements, the main method's activation energies with equilibrium vacancies, taken at a pure element's chemical potential or midway between the two and not at these records' narrower limits, were 51% off on average (2.25 eV, and at worst 101% too high, for Mo in MoSi₂) for 10 cases in TiC, ZrC, NbC, NiAl, MoSi₂, TiSi₂, CoSi₂ and TiN, and 9 were too high. That misses our mark for the values. The other functionals erred alike. The cell's size and the search's limits explain a part. The rest, which wasn't tested, is probably that real samples are off stoichiometry, and diffuse by clusters of defects or along boundaries. So diffusion in a real film may be many decades faster. The barrier wasn't checked apart from the other terms. In tests, a final mesh 1.6 times as dense moved 9 barriers by 0.01 eV on average (0.4% of their size, and 0.03 eV at most), and 21 vacancies' formation energies by 0.03 eV on average (1.4% of their size, and 0.13 eV at most). Cells of twice the size moved 14 barriers by 0.09 eV on average (3.0% of their size, and 0.39 eV at most), and 12 vacancies' formation energies by 0.07 eV on average (2.3% of their size, and 0.29 eV at most). VASP in our DFT code's place moved 7 barriers by 0.01 eV on average (0.3% of their size, and 0.02 eV at most), and 4 vacancies' formation energies by 0.01 eV on average (0.3% of their size, and 0.02 eV at most). The search can miss a lower path or form. Of 53 routes that a test searched again, twice as hard and with other potentials, 4 ended with a saddle or a resting form over 0.1 eV lower, and 2 with one that much higher, by up to 23% of the barrier. Binding energies are less sure in proportion. The denser mesh moved 7 of them by 0.03 eV on average (9% of their size, and 0.06 eV at most), and the larger cells moved 10 by 0.04 eV (10%, and 0.14 eV at most).", "doubts": ["Some of these results are doubtful; see the notes after them."], "host": {"name": "IrO₂", "structure": "rutile", "space_group": "P4_2/mnm (136)", "r²SCAN lattice constants, Å": [4.488, 4.488, 3.161], "r²SCAN bulk modulus, GPa": 305, "supercell": "144 sites, at least 12.69 Å from their images", "formation energy, eV per atom": {"r²SCAN": -0.95, "PBEsol": -0.88, "RPBE": -0.61, "optB86b-vdW": -0.95}, "r²SCAN mean Bader charges, e": {"Ir": 1.86, "O": -0.93}, "r²SCAN chemical potentials, in eV from the pure elements'": {"Ir-rich": {"Ir": 0.0, "O": -1.43}, "O-rich": {"Ir": -2.86, "O": 0.0}}}, "values": {"migration barrier, eV": {"r²SCAN": 4.6, "PBEsol": 4.31, "RPBE": 3.82, "optB86b-vdW": 4.18}, "vacancy's formation energy, eV": {"against pure Ir": {"r²SCAN": 3.88, "PBEsol": 2.99, "RPBE": 2.2, "optB86b-vdW": 3.08}, "Ir-rich": {"r²SCAN": 3.88, "PBEsol": 2.99, "RPBE": 2.2, "optB86b-vdW": 3.08}, "O-rich": {"r²SCAN": 1.02, "PBEsol": 0.34, "RPBE": 0.38, "optB86b-vdW": 0.24}}, "activation energy with equilibrium vacancies, eV": {"Ir-rich": {"r²SCAN": 8.41, "PBEsol": 7.21, "RPBE": 5.94, "optB86b-vdW": 7.18}, "O-rich": {"r²SCAN": 5.56, "PBEsol": 4.55, "RPBE": 4.12, "optB86b-vdW": 4.34}}, "binding energy of the lowest pair, eV": {"r²SCAN": 0.07, "PBEsol": 0.09, "RPBE": 0.08, "optB86b-vdW": 0.08}, "activation energy at a fixed concentration of vacancies, eV": {"r²SCAN": 4.53, "PBEsol": 4.22, "RPBE": 3.74, "optB86b-vdW": 4.1}, "r²SCAN binding energy of a pair 5.49 Å apart, partly with the quicker settings, eV": -0.01, "the path's highest hop that moves the guest": {"in which": "the guest moves 3.43 Å", "its top over the lowest pair, eV": {"r²SCAN": 3.05, "PBEsol": 2.93, "RPBE": 2.35, "optB86b-vdW": 2.88}}, "directions": "That barrier is for travel in all three dimensions.", "agreement": "r²SCAN, PBEsol, RPBE and optB86b-vdW put the migration barrier from 3.82 to 4.60 eV, a spread of 17% of r²SCAN's value."}, "rates": {"about": "Each is log₁₀ of a rate in s⁻¹, as ν exp(−E/kT) with that functional's energy. ν is 4.5 THz, the frequency in a sine-shaped well of the limiting hop's r²SCAN height, length and mass. That leaves out the entropy and the number of equivalent hops, which can add two or more decades, and an error of 0.1 eV is 0.75 decades at 400 °C.", "one pair's passages over the highest saddle": {"100 °C": {"r²SCAN": -49.5, "PBEsol": -45.5, "RPBE": -39.0, "optB86b-vdW": -43.8}, "400 °C": {"r²SCAN": -21.8, "PBEsol": -19.6, "RPBE": -16.0, "optB86b-vdW": -18.6}, "800 °C": {"r²SCAN": -9.0, "PBEsol": -7.6, "RPBE": -5.3, "optB86b-vdW": -7.0}}}, "the lowest form, in r²SCAN": {"form": "The guest is on a site of Ir, 0.07 Å from its centre. Empty site: Ir (3.5 Å from the guest).", "guest's nearest atoms' distances, Å": {"O": [1.79, 1.92, 1.93, 1.93, 1.94, 2.02]}, "guest's Bader charge, e": 1.97, "guest's Bader volume, Å³": 7.1, "guest's moment, μB": 2.65, "relaxation volume, Å³": -7.6, "atoms around the guest (x y z from it, Å)": "O -0.77 0.77 1.43; O 0.89 -0.89 1.45; O -1.33 -1.40 -0.06; O 1.40 1.33 -0.06; O -0.82 0.82 -1.55; O 0.88 -0.88 -1.59; Ir 0.03 -0.03 3.02; Ir 0.03 -0.03 -3.17; O -1.36 3.12 -0.10; O -3.12 1.36 -0.10; O 1.41 -3.13 -0.07; O 3.14 -1.41 -0.07"}, "the highest saddle, in r²SCAN": {"on a hop in which": "an atom of Ir moves 2.37 Å", "that atom's nearest atoms' distances, Å": {"O": [1.7, 1.93, 1.93]}, "guest's nearest atoms' distances, Å": {"O": [1.77, 1.81, 1.85, 1.94, 1.94, 1.99]}, "guest's Bader charge, e": 1.98, "guest's Bader volume, Å³": 6.7, "guest's moment, μB": 2.52, "relaxation volume, Å³": -0.3, "atoms around the guest (x y z from it, Å)": "O -0.89 0.89 1.24; O 0.78 -0.78 1.43; O 0.77 -0.77 -1.50; O -1.46 -1.27 0.08; O 1.27 1.46 0.08; O -0.96 0.96 -1.45; Ir -0.13 0.13 -3.06; O 1.30 -3.02 0.07; O 3.02 -1.30 0.07; Ir 2.08 -2.08 1.64; Ir 2.15 -2.15 -1.51; Ir -1.71 1.71 2.49"}, "path": {"about": "Energies here are r²SCAN's with the quicker settings, over form A, which is the lowest with the final ones. These hops can be repeated without end, and each round advances the guest by 2.24 Å along [0 1 0] on average.", "forms": {"A": {"energy, eV": 0.0, "form": "The guest is on a site of Ir, 0.07 Å from its centre. Empty site: Ir (3.5 Å from the guest)."}, "B": {"energy, eV": 0.2, "form": "The guest is on a site of Ir, 0.09 Å from its centre. Empty site: Ir (3.5 Å from the guest)."}, "C": {"energy, eV": 1.78, "form": "The guest is on a site of Ir, 0.16 Å from its centre. Empty or shared sites: Ir (3.3 Å from the guest), Ir (3.7 Å from the guest). An atom of Ir (2.6 Å from the guest) lies off the sites, 1.85 Å from an atom of O."}, "D": {"energy, eV": 0.14, "form": "The guest is on a site of Ir, 0.08 Å from its centre. Empty site: Ir (3.1 Å from the guest)."}, "E": {"energy, eV": 2.18, "form": "The guest is on a site of Ir, 0.06 Å from its centre. Empty or shared sites: Ir (3.2 Å from the guest), Ir (3.6 Å from the guest). An atom of Ir (3.2 Å from the guest) lies off the sites, 1.85 Å from an atom of O."}}, "hops": [{"from": "A", "to": "B", "in which": "the guest moves 3.43 Å", "top, eV": 3.05}, {"from": "B", "to": "C", "in which": "an atom of Ir moves 2.32 Å", "top, eV": 4.54}, {"from": "C", "to": "D", "in which": "an atom of Ir moves 1.31 Å", "top, eV": 2.92}, {"from": "D", "to": "E", "in which": "an atom of Ir moves 2.37 Å", "top, eV": 4.6}, {"from": "E", "to": "A", "in which": "an atom of Ir moves 1.23 Å", "top, eV": 2.77}]}, "notes_on_the_results": {"doubts": ["With the final settings another saddle has forces of up to 0.98 eV/Å, so its energy may be a little high.", "The search stopped with hops still untried that might give a lower path."]}, "run_times": ["r²SCAN relaxation of the perfect supercell, in our DFT code (144 atoms): 59 s on 16 vCPUs (AMD EPYC).", "r²SCAN single points at the full cutoff, on the fine mesh with a search for lower electronic states, and on the coarse mesh, in our DFT code, 3 runs (143 to 144 atoms): 539 to 2,387 s each on 32 vCPUs (AMD EPYC, AMD EPYC 9755).", "single points in PBEsol, RPBE, optB86b-vdW, in our DFT code, 3 runs (143 to 144 atoms): 159 to 5,553 s each on 8 vCPUs (AMD EPYC, Intel Xeon).", "relaxations of a reference crystal or molecule in each functional, in our DFT code, 8 runs (1 to 6 atoms): 8 to 145 s each on 8 vCPUs (AMD EPYC, Intel Xeon).", "a search for forms and paths with the learned potential PET-MAD-S 1.6, which only proposes structures (143 atoms): 2,984 s on 8 vCPUs (Intel Xeon).", "a stretch of the search for the lowest path, which is many r²SCAN relaxations and elastic bands, in our DFT code, 9 runs (143 atoms): 2,731 to 5,790 s each on 16 vCPUs (AMD EPYC, Intel Xeon).", "a stretch of the search for the lowest path, which is many r²SCAN relaxations and elastic bands, in our DFT code (143 atoms): 394 s on one H100.", "r²SCAN single points at the full cutoff, on the fine mesh with a search for lower electronic states, and on the coarse mesh, in our DFT code, 5 runs (143 atoms): 64 to 101 s each on one H100.", "single points in PBEsol, RPBE, optB86b-vdW, in our DFT code (143 atoms): 184 s on one H100.", "a search for single sites' forms with the learned potential PET-MAD-S 1.6, which only proposes structures, 2 runs (143 to 144 atoms): 194 to 1,328 s each on 4 vCPUs (AMD EPYC).", "r²SCAN relaxations of one site, in our DFT code, 2 runs (143 to 144 atoms): 71 to 386 s each on 8 vCPUs (AMD EPYC, Intel Xeon)."]}